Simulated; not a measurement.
{"material": "Boron phosphide on WSSe (S–W–Se from the bottom), antiparallel", "series": ["One layer on WSSe (S–W–Se from the bottom), antiparallel, on a common lattice: the upper layer changes", "Boron phosphide on one layer, antiparallel, on a common lattice: the lower layer changes"], "method": "Plane-wave PAW DFT in VASP, with static nuclei and a dipole correction, for a free-standing stack. It's relaxed in r²SCAN+rVV10 at 380 eV and 12×12 k-points, and again in each of rev-vdW-DF2, optB86b-vdW and LDA, on that method's own lattice. The layers are strained to one lattice, at which their tensions cancel, so there is no moiré. HSE06-D3(BJ) gives single points on the r²SCAN+rVV10 structures, at 350 eV and 9×9 k-points. Levels are generalised Kohn–Sham ones, on the mesh and the lines of symmetry, or for HSE06 on its mesh and at the main method's edges and valleys. Spin–orbit coupling is left out unless it's named, and starts with spin were tried in r²SCAN+rVV10. Each layer's type of structure is assumed, and it may never have been made in that form. The whole upper layer is shifted along the cell's long diagonal, and at each shift only its mean place in the plane is held. Each stacking keeps its symmetry, which in the hollows is threefold. Barriers and stresses are read from a Fourier series through those energies and slopes. Real bilayers switch by moving their walls, so the barrier gives no coercive field. The FFT grids are set by hand, so that compared runs share them, and VASP warns wherever one is under its accurate size.", "definitions": "In the eclipsed stacking the facing anions lie over each other, and the hollow ones are a third and two thirds of the cell's long diagonal from it. A stacking's letters are its planes' sites from the bottom, with capitals for the anions and a space between layers. Two layers are parallel if the sites run the same way from the first plane of each to its second. The binding energy is against the layers alone on the same lattice, per area of one interface, and a spacing is between the facing planes of atoms. The potential's step is the electrostatic potential in the vacuum above less that below, and so is positive where the dipole points up. An electron's vacuum level is that much higher below than above. The polarisation is the dipole per area, which is ε₀ times the step. The moved electrons are those that cross the middle of a gap as the layers are put together.", "known_errors": ["Against measurements, r²SCAN+rVV10's mean absolute error, as a share of their mean, is 16% for the steps of BN's and four dichalcogenides' parallel stacks of 2 to 6 layers (chiefly Wang et al., arXiv:2108.07659, and Cao et al., arXiv:2407.20303; 14 values, mostly too low; 18% in changes between like cases, with 13 of 16 the right way; mark met); 2.8% for a BN bilayer's steps up to 1.7 GPa (arXiv:2609.30491; 5 values, mostly too high; 13% in changes between like cases, with 10 of 10 the right way; mark met); 6% for the splittings at K between the layers of WSe₂ (2 values; 36% in changes between like cases, with 1 of 1 the right way; mark met); 7% for bilayers' shear modes (10 values, mostly too low; 29% in changes between like cases, with 4 of 4 the right way; mark met); 6% for their breathing modes (7 values, mostly too low; 48% in changes between like cases, with 5 of 5 the right way; mark met); 51% for a shear wall's width in WS₂ (Weston et al., arXiv:1911.12664, who don't define it; 1 value, too high; mark missed); 0.3% for hexagonal layers' lattice constants, against their bulk crystals' (11 values, mostly too high; 2.2% in changes between like cases, with 53 of 53 the right way; mark met); 1.6% for the distances between layers' middles, against their bulk crystals' (13 values, mostly too high; 3.4% in changes between like cases, with 67 of 67 the right way; mark met). The marks are our own, and were set beforehand.", "Barriers and binding energies weren't checked against measurements. In an early sample of these bilayers, the bridge's energy differs from the RPA's by 6% (40 cases, and 30% at worst) in r²SCAN+rVV10, and by 77% (40 cases, mostly above, and 124% at worst) in HSE06-D3(BJ). Neither the RPA nor HSE06-D3(BJ) has its own spacings, on which that energy depends steeply.", "The LDA has no long-range dispersion. Its binding energies in an early sample of bilayers differ from r²SCAN+rVV10's by 34% (144 cases, mostly below, and 50% at worst).", "In an early sample, Quantum ESPRESSO differs from VASP by 7% (47 cases, mostly below, and at worst −9.9 against +1.9 mV) in the step, and 11% (56 cases, mostly below, and 18% at worst) in the bridge's energy. Each such percentage is the sum of the differences' sizes over the sum of the values'. A later case can differ by more than the sample's worst.", "A Janus layer's own step differs between the codes through Quantum ESPRESSO's potentials, which were made for PBE. In one MoSSe layer its step is 11% under VASP's with PseudoDojo's and 5% over with SG15's, while harder potentials move VASP's by under 2%.", "Band edges and gaps weren't checked against measurements. These methods' gaps, HSE06's included, are usually under a free layer's quasiparticle gap."], "layers_from_the_bottom": [{"layer": "WSSe (S–W–Se from the bottom)", "structure": "trigonal prismatic (H)", "r²SCAN+rVV10": {"own_lattice_constant_A": 3.237, "strain_percent": -0.62, "size_of_its_own_step_V": 0.722}}, {"layer": "boron phosphide", "structure": "a flat honeycomb", "r²SCAN+rVV10": {"own_lattice_constant_A": 3.199, "strain_percent": 0.56, "size_of_its_own_step_V": 0.0}}], "symmetry": "The two hollow stackings aren't related by symmetry, so they can differ in energy, and their dipoles needn't be opposite.", "lattice_constant_A": {"r²SCAN+rVV10": 3.217, "rev-vdW-DF2": 3.221, "optB86b-vdW": 3.221, "LDA": 3.186}, "binding_energy_in_the_lower_hollow_meV_per_A2": {"r²SCAN+rVV10": 19.6, "LDA": 12.99}, "stackings": {"first hollow": {"sites": "AbA Ba", "spacing_A": {"r²SCAN+rVV10": 3.643, "rev-vdW-DF2": 3.544, "optB86b-vdW": 3.546, "LDA": 3.477}, "potential's_step_mV": {"r²SCAN+rVV10": 762.8, "rev-vdW-DF2": 790.3, "optB86b-vdW": 784.0, "LDA": 757.5, "HSE06-D3(BJ)": 792.0}, "upward_force_left_on_the_upper_layer_eV_per_A_per_cell": {"HSE06-D3(BJ)": -0.097}, "electrons_moved_up_1e12_per_cm2": {"r²SCAN+rVV10": [-2.85]}, "shear_mode_of_rigid_layers_per_cm": {"r²SCAN+rVV10": 12.0, "rev-vdW-DF2": 12.6, "optB86b-vdW": 12.5, "LDA": 12.8}, "breathing_mode_of_rigid_layers_per_cm": {"r²SCAN+rVV10": 49.9, "rev-vdW-DF2": 52.0, "optB86b-vdW": 51.9, "LDA": 49.3}, "gap_eV": {"r²SCAN+rVV10": 1.027, "rev-vdW-DF2": 0.833, "rev-vdW-DF2 with spin–orbit coupling": 0.613, "optB86b-vdW": 0.822, "LDA": 0.781, "HSE06": 1.283}, "valence_and_conduction_edges_against_the_vacuum_above_eV": {"r²SCAN+rVV10": [-5.246, -4.218], "rev-vdW-DF2": [-5.218, -4.385], "rev-vdW-DF2 with spin–orbit coupling": [-5.001, -4.388], "optB86b-vdW": [-5.177, -4.355], "LDA": [-5.285, -4.503], "HSE06": [-5.386, -4.104]}, "their_places": {"r²SCAN+rVV10": ["K, with 100% and 0% on the layers from the bottom", "K, with 5% and 95% on the layers from the bottom"], "rev-vdW-DF2 with spin–orbit coupling": ["K, with 100% and 0% on the layers from the bottom", "K, with 7% and 93% on the layers from the bottom"], "HSE06": ["K, with 100% and 0% on the layers from the bottom", "K, with 5% and 95% on the layers from the bottom"]}}, "second hollow": {"sites": "AbA Cb", "energy_over_the_first_hollow_meV_per_cell": {"r²SCAN+rVV10": -20.82, "optB86b-vdW": -23.63, "LDA": -25.89, "HSE06-D3(BJ)": -31.83}, "spacing_A": {"r²SCAN+rVV10": 3.495, "rev-vdW-DF2": 3.386, "optB86b-vdW": 3.389, "LDA": 3.291}, "potential's_step_mV": {"r²SCAN+rVV10": 849.8, "rev-vdW-DF2": 877.4, "optB86b-vdW": 871.8, "LDA": 838.2, "HSE06-D3(BJ)": 885.5}, "upward_force_left_on_the_upper_layer_eV_per_A_per_cell": {"HSE06-D3(BJ)": -0.103}, "electrons_moved_up_1e12_per_cm2": {"r²SCAN+rVV10": [-5.74]}, "shear_mode_of_rigid_layers_per_cm": {"r²SCAN+rVV10": 25.5, "rev-vdW-DF2": 27.4, "optB86b-vdW": 27.4, "LDA": 29.2}, "breathing_mode_of_rigid_layers_per_cm": {"r²SCAN+rVV10": 52.7, "rev-vdW-DF2": 55.4, "optB86b-vdW": 55.2, "LDA": 55.1}, "gap_eV": {"r²SCAN+rVV10": 0.782, "rev-vdW-DF2": 0.57, "optB86b-vdW": 0.567, "LDA": 0.466, "HSE06": 1.023}, "valence_and_conduction_edges_against_the_vacuum_above_eV": {"r²SCAN+rVV10": [-5.058, -4.276], "rev-vdW-DF2": [-5.012, -4.442], "optB86b-vdW": [-4.976, -4.409], "LDA": [-5.038, -4.572], "HSE06": [-5.178, -4.154]}, "their_places": {"r²SCAN+rVV10": ["K, with 83% and 17% on the layers from the bottom", "K, with 2% and 98% on the layers from the bottom"], "rev-vdW-DF2 with spin–orbit coupling": ["K, with 90% and 10% on the layers from the bottom", "K, with 2% and 98% on the layers from the bottom"], "HSE06": ["K, with 82% and 18% on the layers from the bottom", "K, with 2% and 98% on the layers from the bottom"]}}, "bridge": {"sites": "midway between the hollows", "energy_over_the_first_hollow_meV_per_cell": {"r²SCAN+rVV10": -3.39, "LDA": -3.91, "HSE06-D3(BJ)": -4.39}, "spacing_A": {"r²SCAN+rVV10": 3.621, "LDA": 3.451}, "potential's_step_mV": {"r²SCAN+rVV10": 797.4, "LDA": 790.9, "HSE06-D3(BJ)": 827.9}, "upward_force_left_on_the_upper_layer_eV_per_A_per_cell": {"HSE06-D3(BJ)": -0.095}}, "eclipsed": {"sites": "AbA Ac", "energy_over_the_first_hollow_meV_per_cell": {"r²SCAN+rVV10": 27.48, "optB86b-vdW": 28.18, "LDA": 26.23, "HSE06-D3(BJ)": 44.22}, "spacing_A": {"r²SCAN+rVV10": 3.881, "rev-vdW-DF2": 3.776, "optB86b-vdW": 3.777, "LDA": 3.752}, "potential's_step_mV": {"r²SCAN+rVV10": 766.3, "rev-vdW-DF2": 796.6, "optB86b-vdW": 791.5, "LDA": 751.6, "HSE06-D3(BJ)": 791.3}, "upward_force_left_on_the_upper_layer_eV_per_A_per_cell": {"HSE06-D3(BJ)": -0.083}}}, "sliding_between_the_hollows": {"change_in_the_step_from_the_first_to_the_second_mV": {"r²SCAN+rVV10": 87.0, "rev-vdW-DF2": 87.1, "optB86b-vdW": 87.8, "LDA": 80.6, "HSE06-D3(BJ)": 93.5}, "half_the_change_in_polarisation_pC_per_m": {"r²SCAN+rVV10": 0.385, "rev-vdW-DF2": 0.386, "optB86b-vdW": 0.389, "LDA": 0.357, "HSE06-D3(BJ)": 0.414}, "methods_agree_on_that_change's_sign": "yes", "methods_agree_on_the_lower_hollow": "yes", "barrier_from_the_lower_hollow_meV_per_cell": {"r²SCAN+rVV10": 21.34, "LDA": 26.49}, "barrier_from_the_lower_hollow_meV_per_A2": {"r²SCAN+rVV10": 2.382, "LDA": 3.013}, "barrier_from_the_higher_hollow_meV_per_cell": {"r²SCAN+rVV10": 0.52, "LDA": 0.6}, "largest_shear_stress_out_of_the_lower_hollow_MPa": {"r²SCAN+rVV10": 446.0, "optB86b-vdW": 509.0, "LDA": 582.0}}, "r²SCAN+rVV10_along_the_long_diagonal": {"shift_from_the_eclipsed_stacking_A": [0.0, 0.929, 1.857, 2.321, 2.786, 3.25, 3.714, 4.643], "energy_meV_per_cell": [27.48, 12.93, 0.0, 0.48, -3.39, -13.68, -20.82, 7.97], "spacing_A": [3.881, 3.751, 3.643, 3.649, 3.621, 3.545, 3.495, 3.711], "potential's_step_mV": [766.3, 774.1, 762.8, 772.4, 797.4, 830.7, 849.8, 793.2]}, "second_code": {"method": "rev-vdW-DF2 in Quantum ESPRESSO, with PseudoDojo's norm-conserving potentials at 90 Ry, on VASP's structures", "bridge's_energy_over_the_first_hollow_meV_per_cell": {"Quantum ESPRESSO": -3.6}, "first_hollow's_step_mV": {"VASP": 790.3, "Quantum ESPRESSO": 712.8}}, "r²SCAN+rVV10_structure_in_the_second_hollow": {"cell_A": [[2.7858, -1.6084, 0.0], [2.7858, 1.6084, 0.0], [0.0, 0.0, 21.0]], "fractional_positions": {"S": "0.0000 0.0000 0.3405", "W": "0.3333 0.3333 0.4138", "Se": "0.0000 0.0000 0.4951", "P": "0.6667 0.6667 0.6614", "B": "0.3333 0.3333 0.6617"}}, "run_times": ["rev-vdW-DF2 single point in Quantum ESPRESSO, 3 runs (5 atoms): 91 to 133 s each on 16 vCPUs (AMD EPYC)."]}